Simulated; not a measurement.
{"formula": "Hf2Co5AlB2", "space_group": "P4/mbm", "property": "relaxed structure and formation energy", "method": {"name": "r²SCAN", "program": "dft", "known_error": "On magnetic metals in our tests, it missed measured formation enthalpies by 0.08 eV per atom and volumes by 2% on average. Its competing phases and elements may have used any of our builds. Put on one zero, their energies agreed within 0.13 meV per atom in nine of ten, but about one magnetic run in fifty ended in another state."}, "notes": ["A learned potential took the relaxation's first steps, and DFT finished it. No distortion of lower symmetry was looked for, except any that an order of spins or orbitals brings, so the crystal may be unstable against one.", "The values with spin–orbit coupling rest on a further run, with no atom moved and the spins started along c. All the others leave it out.", "The hull is built from a list of measured and predicted phases of these elements, in the same method. Most of those were relaxed by a learned potential and then loosely by DFT, which in a few left the potential's cell as it was.", "In our tests the cohesive energies of 22 transition metals missed by 0.4 eV per atom on average, and a compound carries its elements' errors in proportion.", "The states at the Fermi level are averaged over about 0.1 eV.", "A label such as Co1 counts that element's sites, in the structure's order.", "Our list of phases has no other structure of this formula, so none was compared.", "r²SCAN puts the magnetic metals Cr, Fe and Co too low in energy beside many of their compounds, so one that has been made can seem unstable, most of all where that element is among its competing phases. In our tests, the formation energies of CoSb, Co₂P, Zr₂Co, HfCo₂, FeGe, FeSi and Cr₃Si lay about 0.1 to 0.2 eV per atom above measured ones, but those of Pt's alloys with Cr or Fe (CrPt₃, FePt, FePt₃ and Fe₃Pt) lay about as far below.", "r²SCAN can give a metal moments that are too large, or that the real one lacks, and can choose the wrong order."], "values": {"formation_energy_eV_per_atom": -0.549, "energy_above_hull_meV_per_atom": 0, "cohesive_energy_eV_per_atom": 5.78, "band_gap_eV": 0.0, "states_at_fermi_level_per_eV_per_atom": 0.27, "unenhanced_sommerfeld_coefficient_mJ_per_K2_per_mol_of_atoms": 0.64, "density_g_per_cm3": 10.3, "volume_Å3_per_atom": 11.29, "magnetic_order": "ferromagnetic", "kind_of_order_is_decided_in_this_method": true, "net_moment_μB_per_formula_unit": 1.46, "formation_energy_with_spin_orbit_eV_per_atom": -0.552, "band_gap_with_spin_orbit_eV": 0.0, "states_at_fermi_level_with_spin_orbit_per_eV_per_atom": 0.27, "dimensions_of_bonding": 3, "is_polar": false, "nearest_neighbours_Å": {"Co–B": 2.08, "Hf–B": 2.51, "Co–Al": 2.52}, "neighbours": {"Hf": "3 B (1 at 2.51 and 2 at 2.61 Å), 10 Co (2 at 2.64, 4 at 2.70 and 4 at 2.74 Å), 2 Hf at 3.00 Å and 2 Al at 3.19 Å", "Co1": "4 B at 2.09 Å, 4 Co at 2.47 Å and 4 Hf at 2.64 Å", "Co2": "2 B at 2.08 Å (92° apart), 2 Co at 2.47 and 2.56 Å, 2 Al at 2.52 Å and 4 Hf (2 at 2.70 and 2 at 2.74 Å)", "Al": "8 Co at 2.52 Å, 2 Al at 3.00 Å and 4 Hf at 3.19 Å", "B": "6 Co (4 at 2.08 and 2 at 2.09 Å) and 3 Hf (1 at 2.51 and 2 at 2.61 Å) [BCo₆Hf₃ tricapped trigonal prism]"}, "lowest_mixture_of_other_formulas": [{"formula": "Co2HfAl", "space_group": "Fm-3m", "share_of_atoms": 0.4, "formation_energy_eV_per_atom": -0.554, "structure_is_from": "the Materials Project"}, {"formula": "HfB2", "space_group": "P6/mmm", "share_of_atoms": 0.3, "formation_energy_eV_per_atom": -1.07, "structure_is_from": "the Materials Project"}, {"formula": "Co", "share_of_atoms": 0.3}], "energy_above_that_mixture_meV_per_atom": -6}, "structure": {"cell": {"a": 8.674, "c": 3.002}, "sites": [["Hf", "4g", 0.1771, 0.6771, 0], ["Co", "2c", 0, 0.5, 0.5], ["Co", "8j", 0.0681, 0.2233, 0.5], ["Al", "2a", 0, 0, 0], ["B", "4g", 0.3816, 0.8816, 0]], "relaxed_in": "r²SCAN", "before_relaxation": {"source": "a calculated one from the Alexandria database", "space_group": "P4/mbm", "cell": {"a": 8.636, "c": 3.072}, "sites": [["Hf", "4g", 0.1771, 0.6771, 0], ["Co", "2c", 0, 0.5, 0.5], ["Co", "8j", 0.0685, 0.2236, 0.5], ["Al", "2a", 0, 0, 0], ["B", "4g", 0.3805, 0.8805, 0]]}}, "notes_on_the_results": {"notes": ["The formation energy is relative to hcp Hf, ferromagnetic fcc Co (lower in r²SCAN than its usual form), fcc Al and α-rhombohedral B.", "The relaxed crystal is itself among the listed phases, one from Alexandria.", "Its electrons could fill whole bands, but these overlap the next by at least 1.47 eV."]}, "run_times": {"relaxation_and_ground_state": ["The learned potential PET-OMat, first guess at the structure, which DFT may not use (20 atoms): 9 s on 4 vCPUs (AMD EPYC).", "r²SCAN single point, 2 runs (20 atoms): 12 s (224 k-points, light settings) and 47 s (40 k-points, spin-polarised) on 4 vCPUs.", "r²SCAN single point, 15 runs: from 11 s (20 atoms, 320 k-points, spin-polarised, light settings) to 64 s (40 atoms, 160 k-points, spin-polarised, light settings) on 16 vCPUs, summing to 8.3 min.", "r²SCAN relaxation, 6 runs: from 12 s (20 atoms, 162 k-points, 6 steps) to 4.2 min (40 atoms, 81 k-points, spin-polarised, 6 steps) on 16 vCPUs (AMD EPYC), summing to 8.4 min.", "r²SCAN single point, 5 runs (spin-polarised, light settings): from 2.8 min (40 atoms, 128 k-points) to 13 min (20 atoms, 224 k-points) on 16 vCPUs (AMD EPYC), summing to 28 min.", "r²SCAN single point with band energies (20 atoms, 400 k-points, bands at 125 k-points, spin-polarised): 29 s on 16 vCPUs (AMD EPYC).", "r²SCAN single point with density of states (20 atoms, 108 k-points, 864-point k-mesh for the density of states, spin-polarised): 22 s on 16 vCPUs (AMD EPYC).", "r²SCAN+SOC single point with density of states (20 atoms, 108 k-points, 864-point k-mesh for the density of states): 2.8 min on 16 vCPUs (Intel Xeon).", "Together these used 13 vCPU-hours."]}}